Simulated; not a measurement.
{"formula": "CdAl4P4Se", "space_group": "R3m", "property": "vacancy", "of": {"defect": "Cd vacancy", "charge": 0}, "method": {"name": "r²SCAN supercell, relaxed in a fixed cell", "program": "dft", "known_error": "In 25 pure metals the vacancy's energy was 0.3 eV from the measured one on average and up to 1.1 eV off, and five vacancies other than O's in compounds with a gap were 0.2 to 1.1 eV too low; no alloy or metallic compound was checked, and of magnetic compounds only two oxides, whose O vacancies were 0.3 and 0.9 eV too high."}, "notes": ["It is in a supercell of 70 atoms that repeats every 10.4 Å.", "In the compound the chemical potential of Cd is at most its element's, and wherever it is lower, the vacancy costs less by as much.", "Only the neutral defect was calculated, though in a crystal with a gap a charged one may cost less.", "The remaining notes are on the crystal's structure and ground state.", "The gap in r²SCAN is typically 20 to 30% too narrow, by our tests."], "structure": {"cell": {"a": 3.923, "c": 49.153}, "sites": [["Cd", "3a", 0, 0, 0], ["Al", "3a", 0, 0, 0.1938], ["Al", "3a", 0, 0, 0.3992], ["Al", "3a", 0, 0, 0.5909], ["Al", "3a", 0, 0, 0.7965], ["P", "3a", 0, 0, 0.0507], ["P", "3a", 0, 0, 0.2423], ["P", "3a", 0, 0, 0.4477], ["P", "3a", 0, 0, 0.845], ["Se", "3a", 0, 0, 0.6396]], "relaxed_in": "r²SCAN", "starting_structure": "a calculated one, made by putting other elements into a structure from the Materials Project or the Crystallography Open Database and relaxing it with the learned potential PET-OMat"}, "values": {"formation_energy_with_its_atom_put_in_its_element_eV": 2.64, "the_same_with_no_atom_moved_eV": 3.26, "element_as": "hcp Cd (space group P6_3/mmc)", "change_of_net_moment_muB": null}, "ground_state": {"method": "r²SCAN", "program": "dft", "energy_above_hull_meV_per_atom": 32, "magnetic_order": "none"}, "notes_on_the_results": {"notes": ["Relaxing moves the nearest atoms: 1 P by 0.20 Å outwards; 3 Se by 0.29 Å inwards. The distances that shorten by 0.4 Å or more, to under 3.6 Å, are 3 Se–Se from 3.92 to 3.38 Å.", "It has a moment of 0.44 μB. This cell's electrons don't divide between the spins in whole numbers, as a lone defect's would, so its moment is unsure. The crystal's gap in r²SCAN is 1.87 eV, and the vacancy leaves 1.0 empty states in it, about 0.7 eV above the valence band, and 1.0 empty states about 0.1 eV above the valence band.", "A learned potential (PET-OMat) gave DFT its first guess, and found no other low minimum by pushing the atoms around this vacancy. From the undistorted crystal, DFT reached the same energy. Two further starting structures for DFT had a new bond between two of the vacancy's anions. Those gave no clearly lower form. Also relaxed: the same site from a starting structure with bonded anions, 0.42 eV higher (its largest move is Se's 2.09 Å and its shortest new contact is P–Se at 2.31 Å); the same site from a starting structure with bonded anions, 0.82 eV higher (its largest move is Se's 0.72 Å, its shortest new contact is Se–Se at 2.51 Å and its highest filled level lies about 0.4 eV above the valence band)."]}, "run_times": {"this_property": ["The learned potential PET-OMat, relaxations of a supercell with a vacancy (69 atoms, 1 defect position): 31 s on 16 vCPUs (AMD EPYC).", "r²SCAN relaxation in a fixed cell, 7 runs (4 k-points): from 17 s (69 atoms, 9 steps) to 66 s (69 atoms, spin-polarised, 5 steps) on 16 vCPUs, summing to 4.3 min.", "r²SCAN single point, 10 runs (69 atoms, spin-polarised): from 14 s (4 k-points) to 3.7 min (18 k-points) on 16 vCPUs, summing to 7.8 min.", "r²SCAN single point, 2 runs (10 atoms): 9 s (28 k-points) and 17 s (126 k-points) on 4 vCPUs (AMD EPYC).", "Together these used 3.4 vCPU-hours.", "Its runs, timed or not, include those on the perfect crystal, but not any shared ones behind its element's energy."]}}